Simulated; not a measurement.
{"formula": "CsUO3Cl", "space_group": "P2_1/m", "property": "lattice thermal conductivity", "of": {"temperature_K": 600}, "method": {"name": "the phonons' Boltzmann equation with three-phonon, four-phonon and isotope scattering, and wave-like tunnelling between branches, on forces from r²SCAN", "program": "The DFT code, phono3py 4.13 and FourPhonon 1.3, with our own scripts for the force constants", "known_error": "In our tests near 300 K, some in PBEsol, crystals that were too anharmonic for this method or had imaginary modes came out at 0.3 to 4 times the measured value."}, "notes": ["Wavevectors q are in the reciprocal axes of the conventional cell.", "The vibrations are calculated without spin–orbit coupling, which can shift them with such heavy atoms.", "The remaining notes are on the crystal's structure and ground state.", "Where empty 5f levels set the gap, that in r²SCAN can be far narrower than a hybrid functional's, and we haven't tested it against measurement.", "With spin–orbit coupling a gap in r²SCAN is usually too narrow, so it needn't be nearer the real one than the gap without."], "caution": "Some of these results are doubtful; see the notes after them.", "values": {"conductivity_W_per_m_K": null}, "structure": {"cell": {"a": 7.835, "b": 4.138, "c": 8.89, "beta": 105.58}, "sites": [["Cs", "2e", 0.148, 0.25, 0.2527], ["U", "2e", 0.3815, 0.25, 0.8309], ["O", "2e", 0.175, 0.25, 0.8894], ["O", "2e", 0.5529, 0.25, 0.0815], ["O", "2e", 0.5742, 0.25, 0.7548], ["Cl", "2e", 0.7796, 0.25, 0.4082]], "relaxed_in": "r²SCAN", "starting_structure": "a measured one from the Crystallography Open Database"}, "ground_state": {"method": "r²SCAN", "program": "dft", "energy_above_hull_meV_per_atom": 0, "magnetic_order": "none"}, "notes_on_the_results": {"notes": ["The conductivity isn't settled, since at 600 K the calculated widths of its phonons are on average 12.1% of their frequencies, and we trust this perturbation theory only up to 8%. Without four-phonon scattering, whose calculated rates are unsure once they are so high, the mean width would be 6.4%. The fitted force constants give no imaginary phonon.", "The solution itself came to 0.63 W/(m K), as a mean over directions. That and the figures below may be far off, and count as no values. In our tests, crystals that were too anharmonic mostly came out at 0.4 to 0.9 times their measured conductivities, but CuI at 4 times. The force constants were fitted to the forces in 118 randomly displaced supercells, with Born charges found by perturbation theory with r²SCAN.", "By direction, the solution came to 0.44 W/(m K) along a, 1.16 along b and 0.31 along c, and its principal values are 0.29, 0.45 and 1.16. The lowest lies 7° from the normal to a and b.", "The heat capacity is 1.70 MJ/(m³ K). In displacements as large as classical thermal motion's, the cubic forces are 23% of the harmonic ones. The strongest bonds set that figure, which says little of a loosely held atom. Over all the modes, most of which carry little heat, the phonons' widths are on average 12.1% of their frequencies, and would be 6.4% without four-phonon scattering. Four-phonon collisions make 33% of the scattering of those that carry the heat.", "Half of the heat is carried by phonons below 66 cm⁻¹, and nine tenths below 522, in a spectrum that reaches 903 and whose widest gap runs from 601 to 765. Half is carried by free paths of over 1.2 nm, in modes that hold 5.5% of the heat capacity. Half is carried by phonons that are faster than 1.7 km/s, and half by those that live longer than 0.79 ps. These medians follow whichever modes still carry the heat, so more scattering can raise them. Those figures are of the mean over directions. In the worst one, half of the heat is carried by modes that hold 0.21% of the heat capacity, and the carriers' velocities have a median component that way of 0.99 km/s, and their lifetimes a median of 5.1 ps. In the best, those are 4.2%, 1.7 km/s and 0.45 ps.", "By frequency, in steps of 100 cm⁻¹ from zero, the shares of the heat are 58, 7, 5, 5, 12 and 8%, with 4% above 600. By branch, counted from the lowest at each wavevector, the first 6 carry 14, 15, 11, 3, 3 and 2%, and the other 30 together 51%.", "These are the 8 modes with the largest shares of the heat on this mesh of 735 wavevectors, each with its number of equivalent wavevectors, its frequency, speed and lifetime, and their joint share: branch 3 at q = (0, 1/15, 1/7), ×4, 24 cm⁻¹, 3.4 km/s, 4.2 ps, 1.5%; branch 3 at q = (0, 1/15, 0), ×2, 22 cm⁻¹, 3.8 km/s, 5.4 ps, 1.4%; branch 1 at q = (1/7, 1/15, 0), ×4, 11 cm⁻¹, 1.6 km/s, 16 ps, 1.2%; branch 1 at q = (0, 0, 1/7), ×2, 7 cm⁻¹, 1.2 km/s, 48 ps, 1.2%; branch 1 at q = (0, 1/15, 0), ×2, 8 cm⁻¹, 1.7 km/s, 24 ps, 1.2%; branch 2 at q = (1/7, 1/15, −1/7), ×4, 17 cm⁻¹, 1.8 km/s, 11 ps, 1.2%; branch 2 at q = (1/7, 1/15, 0), ×4, 16 cm⁻¹, 1.9 km/s, 9.8 ps, 1.1%; branch 2 at q = (0, 0, 1/7), ×2, 9 cm⁻¹, 1.6 km/s, 25 ps, 1.1%. The modes nearest Γ also stand for the longer waves that the mesh misses, so their shares, and those of the lowest frequencies, depend on the mesh. The four-phonon rates are sampled at random, so the lifetime and share of a mode that is scattered mostly that way can be far off.", "It would be 51% higher without four-phonon scattering, the same with one isotope of each element, and 2% lower by relaxation times, which treat every collision as resisting the flow. Tunnelling between modes gives 36% of it, or 0.23 W/(m K), which is left out of the shares of the heat above. Our own correction for the longest sound waves, which phono3py's mesh samples poorly, gives 5% of the conductivity. In grains of 100 nm, whose walls scatter every phonon, it is 0.61 W/(m K), or 97% as much. That includes 0.23 W/(m K) of tunnelling, which was calculated again with the walls' scattering added to the modes' widths. Of the heat in those grains, tunnelling aside, half is carried below 73 cm⁻¹ and nine tenths below 529, and the lowest three branches carry 38%. With tunnelling, the conductivity within such a grain is 0.43 W/(m K) along a, 1.13 along b and 0.29 along c. Tunnelling isn't calculated again for the mean values without four-phonon scattering and with one isotope of each element, but is held at 0.23 W/(m K).", "By the fitted force constants, the lowest optical mode at Γ is 32 cm⁻¹, moving the atoms mostly along a, with 47% of its kinetic energy on Cs, 33% on U and 11% on Cl; and the lowest mode of the waves that double the cell, at q = (0, 0, 1/2), is 17 cm⁻¹, moving the atoms mostly along a, with 55% of its kinetic energy on U, 29% on Cs and 12% on O. Under 40 cm⁻¹ the fit can be off by tens of cm⁻¹, and can hide a weak instability. A mode can be low because its atoms are heavy, so these shares needn't show which atom is held most loosely.", "At 600 K its phonons are strongly damped. Heat then also shifts their frequencies, which is left out, and can change the value by a third or more.", "A separate calculation of its harmonic spectrum, by frozen waves, found no imaginary mode at its own wavevectors."]}, "run_times": {"this_property": ["Drawing of randomly displaced supercells: 3 s on 4 vCPUs (AMD EPYC).", "r²SCAN single point, 66 runs: from 8 s (60 atoms, 3 k-points) to 20 s (48 atoms, 2×2×2 k-mesh) on 16 vCPUs (AMD EPYC), summing to 14 min.", "r²SCAN single point, 56 runs: from 17 s (36 atoms, 4 k-points) to 35 s (36 atoms, 2×2×2 k-mesh) on 4 vCPUs, summing to 24 min.", "r²SCAN DFPT permittivity and Born charges with their ground state (12 atoms, 60 k-points, 240-point k-mesh for the field's response in a reduced basis, 720-point k-mesh for the sum of the electric susceptibility): 2.5 min on 16 vCPUs (AMD EPYC).", "phono3py and FourPhonon, phonon Boltzmann transport with three-phonon scattering and randomly sampled four-phonon processes, after a fit of force constants to given forces (12 atoms, 735 three-phonon q-points): 6.3 min on 16 vCPUs (AMD EPYC).", "Together these used 7.6 vCPU-hours."]}}